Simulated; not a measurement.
{"formula": "MnTiSb2O8", "space_group": "Cmmm", "property": "surface energy and band edges", "of": {"face": "(0 1 0)", "termination": "2 O, with MnTiSb2O4 at 1.29 Å beneath it as cut"}, "method": {"name": "r²SCAN+U (U = 1.7 eV on Mn and 1.4 eV on Ti) on a slab, with HSE06 for the band edges that are marked so", "program": "dft", "known_error": "Magnets with a gap are untested, and on ten faces of other crystals ionisation energies were on average 0.8 eV too low in r²SCAN and 0.4 eV off in HSE06, and up to 1.7 and 1.1 too low. No slab in those tests had a U."}, "notes": ["The slab was started in the crystal's magnetic order, and no other was tried at the face.", "The band edges are the crystal's own, and leave out the face's states in the gap.", "The moments are sizes, for each element's outermost atoms, however deep those lie. Each is within a sphere whose radius is about 0.4 of its atom's shortest bond, so a change in that bond at the face changes the value by that alone.", "The cut breaks 4.9 Mn–O (2.13 Å) and 4.9 Ti–O (2.06 Å) bonds per nm², for the two new faces together.", "With a U, the d or f electrons at a face may have several states, and no other was sought.", "The slab is bare and stoichiometric. A learned potential (PET-OMat) chose its cut and starting positions, from which r²SCAN+U relaxed it, with its middle held. A reconstruction may have been missed.", "The values leave out spin–orbit coupling.", "The remaining notes are on the crystal's structure and ground state.", "In our tests on oxides of divalent Mn or Ni, the gap in r²SCAN with a U was mostly too narrow, by up to 1.8 eV.", "r²SCAN+U can choose the wrong magnetic order, or give one to a crystal that really has none."], "values": {"surface_energy_J_per_m2": 0.62, "ionisation_energy_eV": 6.35, "electron_affinity_eV": 5.49, "ionisation_energy_hse06_eV": 7.01, "electron_affinity_hse06_eV": 5.34, "gap_at_face_eV": 0.72, "empty_surface_states_below_conduction_bottom_eV": 0.14, "tensile_surface_stress_averaged_over_directions_N_per_m": 1.8, "outer_atoms_move_out_from_slab_middle_A": {"O": 0.06}, "moment_within_spheres_of_topmost_atoms_μB": {"Mn": 4.18}, "their_moment_within_spheres_in_the_crystal_μB": {"Mn": 4.19}}, "structure": {"cell": {"a": 6.527, "b": 6.781, "c": 6.213}, "sites": [["Mn", "2a", 0, 0, 0], ["Ti", "2d", 0, 0, 0.5], ["Sb", "4l", 0, 0.5, 0.2507], ["O", "4i", 0, 0.3141, 0], ["O", "4j", 0, 0.3044, 0.5], ["O", "8o", 0.2008, 0, 0.2716]], "relaxed_in": "r²SCAN+U (U = 1.7 eV on Mn and 1.4 eV on Ti)", "starting_structure": "a calculated one from the Alexandria database", "slab": {"atoms": 120, "thickness_A": 17.0, "surface_cell": {"a": 9.01, "b": 9.01, "gamma": 87.2}}}, "ground_state": {"method": "r²SCAN+U", "program": "dft", "energy_above_hull_meV_per_atom": 23, "magnetic_order": "antiferromagnetic"}, "run_times": {"this_property": ["The learned potential PET-OMat, first guess at the structure, which DFT may not use (24 atoms): 9 s on 4 vCPUs (AMD EPYC).", "The learned potential PET-OMat, screening and relaxations of candidate slabs, 5 runs: from 7 s (at most 96 atoms) to 6.2 min (at most 200 atoms, 5 faces) on 16 vCPUs, summing to 14 min.", "r²SCAN+U relaxation in a fixed cell, 8 runs (spin-polarised, cell with vacuum): from 2.0 min (72 atoms, 9 k-points, 5 steps) to 18 min (192 atoms, 6 k-points, 8 steps) on 16 vCPUs, summing to 79 min.", "r²SCAN+U single point, 16 runs (spin-polarised): from 30 s (72 atoms, 4 k-points, cell with vacuum) to 14 min (192 atoms, 9 k-points, cell with vacuum) on 16 vCPUs (Intel Xeon), summing to 79 min.", "r²SCAN+U single point with band energies, 5 runs (spin-polarised): from 22 s (24 atoms, 90 k-points, bands at 1 k-point) to 25 min (192 atoms, 9 k-points, bands at 14 k-points, cell with vacuum) on 16 vCPUs (Intel Xeon), summing to 62 min.", "r²SCAN+U single point with band energies (24 atoms, 30 k-points, bands at 1 k-point, spin-polarised): 28 s on 4 vCPUs (Intel Xeon).", "HSE06 single point with band energies (24 atoms, 30 k-points, bands at 3 k-points, spin-polarised): 89 s on 16 vCPUs (Intel Xeon).", "HSE06 single point, 4 runs (4 k-points, spin-polarised, cell with vacuum): from 9.8 min (72 atoms) to 37 min (120 atoms) on 16 vCPUs (Intel Xeon), summing to 82 min.", "Together these used 85 vCPU-hours.", "These runs were for 4 cuts of its faces together."]}}